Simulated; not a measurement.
{"material": "amorphous SiO₂/largely crystalline HfO₂ with an oxide layer of 75% Lu and 25% Al", "family": "dipole layers between amorphous silica and largely crystalline hafnia", "design": {"dopant": "Al", "codopant": "Lu", "share": 75}, "added_cations_1e14_per_cm2": {"Al": 1.81, "Lu": 5.44}, "method": "Learned potentials made this structure. NEP89 quenched the two films, and PET-MAD relaxed them, and then, with every mass set to 25 u, melted the middle of the stack at 5000 K, held it at 3200 K for 4.5 ps, cooled it to 1400 K in 9 ps and then to 100 K, and relaxed it. r²SCAN at 500 eV (PAW, Γ point, dipole correction) then relaxed it for up to 12 steps, towards 0.12 eV/Å. Atoms tagged 0 stayed where the potentials put them, and those tagged 2 moved as one body. The undoped stacks' and crystalline oxides' values were calculated beforehand in the DFT code, with the same PAW files. A threshold shift is the vacuum step of a blank, which is the same stack with a layer of HfO₂, less this stack's.", "check_against_measurements": "This method missed its check: for six elements, differences between mean shifts were 0.32 V off, where 0.25 was allowed and predicting no change gives 0.44. That supports a large change's direction, and not its size. The other quantities are unchecked. Measured with Al alone, in other stacks: +40 mV for each 10¹⁴/cm² (Suarez-Segovia et al., IEEE Electron Device Letters), and +0.12 V for 0.56 nm of its oxide (Zheng et al., IEEE Transactions on Electron Devices, 2022). No measured shift was compared for Lu.", "limits": "There is no silicon channel, gate metal or fixed charge, and the layer was put at the interface by hand. The potentials have no explicit long-range electrostatics. PET-MAD's energies favour large dipoles more than r²SCAN's do, so it probably exaggerates differences between layers. The slab's free faces can set its gap. The melt's height is fixed by an assumed volume for each oxide, which the added thickness mostly repeats.", "note": "This is one small glass. Its step scatters from glass to glass by 0.6 to 1.2 V, depending on the layer, so only the mean of many is a prediction. A state's shares are as the DFT code divides it among the atoms, and another division would give other shares.", "zero_of_the_shifts": "The blank only adds HfO₂ to HfO₂, which should shift nothing, yet its vacuum step lies 0.26 ± 0.05 V from that of the stack with no layer, for an unknown cause. So the zero of these shifts is unsure by about that much, and those from the blank were mostly more negative than the measured ones. This layer's mean shift is negative from the blank and positive from the stack with no layer, so the calculation doesn't show which way it moves a threshold.", "threshold_shift_of_all_cells_V": {"mean": -0.116, "standard_error": 0.075, "cells": 128, "mean_from_the_stack_with_no_layer": 0.149}, "r2SCAN": {"vacuum_step_hafnia_less_silica_eV": -1.762, "slab_gap_eV": 4.336, "highest_filled_state_shares": {"O": 0.9, "Si": 0.04, "Hf": 0.01, "Lu": 0.06, "Al": 0.0}, "lowest_empty_state_shares": {"O": 0.5, "Si": 0.01, "Hf": 0.34, "Lu": 0.14, "Al": 0.0}, "threshold_shift_V": -0.241, "largest_force_left_eV_per_angstrom": 0.08, "dopants": {"Al": {"effective_coordination_number": 3.95, "oxygen_bond_angstrom": 1.759, "share_of_its_oxygens_on_Si": 0.5, "share_of_its_oxygens_on_Hf": 0.62}, "Lu": {"effective_coordination_number": 4.93, "oxygen_bond_angstrom": 2.193, "share_of_its_oxygens_on_Si": 0.48, "share_of_its_oxygens_on_Hf": 0.63}}, "Si_O_Si_bridges": 38, "oxygens_on_one_Si": 20, "O_O_bonds": 0}, "structure_from_the_learned_potentials": {"cell_angstrom": [10.5, 10.5, 30.0], "elements": "O O Si O Si Si Si O O O O Si O O O O O O O Si O Si O Si O Si Si O O Si O Si O O O O O Si O O Si O Si Si O O Si O O O O Si Si O O O Si O Si O O O O O O O O Si O Si Si O Hf O O Hf O Hf O O Hf O Hf O O O O O Hf Hf O O Hf O O O O Hf O O Hf O O O O O O O Hf Hf O O O O Hf O Hf O Hf Hf O O Hf Hf Hf O O Hf O O Hf O Hf O O O O Hf O Hf O O O O O Lu Lu Lu Lu O O O O O Lu O Lu O Al Al O O O O", "tags": "01110001101101101001010101101101101111000100010111111011000110001001110122111111122221211221121121211211112212212122222112221121222221112211212111111111111111111111", "positions_angstrom": [[1.367, 3.552, 9.452], [0.439, 5.504, 10.824], [6.763, 5.04, 10.106], [4.322, 1.095, 15.006], [2.68, 0.043, 7.657], [1.785, 3.06, 7.956], [7.221, 2.867, 6.341], [7.365, 7.241, 13.798], [9.121, 10.25, 11.263], [1.906, 1.447, 7.889], [7.021, 8.754, 11.777], [3.827, 8.658, 12.693], [5.672, 4.278, 9.044], [1.556, 7.174, 19.858], [5.027, 7.615, 13.025], [3.459, 10.0, 9.003], [9.788, 2.991, 10.902], [0.466, 3.497, 7.031], [2.461, 7.602, 8.983], [1.641, 9.588, 16.26], [6.526, 1.433, 5.94], [9.545, 8.106, 16.99], [8.234, 2.994, 7.693], [7.5, 10.068, 10.961], [9.153, 5.465, 6.963], [6.477, 7.337, 12.376], [5.225, 0.807, 13.683], [6.089, 9.77, 7.174], [7.0, 0.971, 11.456], [3.821, 2.153, 16.137], [8.081, 5.749, 9.282], [10.457, 9.32, 11.245], [0.065, 3.934, 14.725], [5.876, 3.805, 6.554], [9.983, 1.382, 13.901], [10.126, 7.827, 11.726], [6.349, 6.299, 11.114], [0.599, 3.868, 10.828], [10.291, 7.312, 8.276], [7.688, 7.738, 7.752], [4.943, 3.433, 7.865], [9.458, 9.318, 14.133], [8.811, 6.591, 8.084], [9.366, 3.856, 6.811], [3.839, 0.305, 6.51], [3.606, 8.461, 11.108], [5.399, 0.698, 6.906], [1.396, 3.657, 12.298], [8.931, 5.544, 12.51], [5.555, 4.853, 13.536], [7.87, 4.483, 16.449], [10.251, 6.277, 12.063], [6.271, 3.593, 12.825], [5.242, 8.067, 8.964], [6.841, 3.853, 11.284], [7.643, 3.329, 13.69], [3.756, 8.474, 9.535], [8.5, 3.417, 5.422], [6.584, 8.789, 8.341], [2.571, 8.158, 13.54], [0.752, 6.06, 13.45], [1.533, 9.385, 7.361], [3.312, 3.668, 7.654], [7.314, 9.8, 9.39], [4.379, 10.179, 12.887], [0.505, 9.265, 9.754], [5.182, 1.82, 8.097], [0.105, 10.39, 13.793], [5.308, 2.284, 12.964], [1.221, 4.44, 13.698], [1.046, 8.33, 8.54], [0.842, 10.088, 12.369], [8.456, 9.682, 23.044], [4.958, 0.618, 24.571], [2.678, 4.831, 14.334], [7.572, 9.078, 14.818], [1.52, 9.51, 20.925], [2.194, 6.85, 15.104], [8.47, 9.132, 20.875], [4.891, 9.584, 20.918], [3.314, 2.995, 20.448], [10.204, 5.55, 22.762], [1.452, 4.431, 23.048], [3.206, 0.294, 22.76], [3.204, 5.542, 22.753], [9.804, 4.785, 18.866], [10.206, 0.299, 22.752], [8.344, 4.158, 21.003], [10.036, 3.272, 20.311], [6.706, 7.018, 24.144], [1.454, 0.616, 24.572], [9.597, 7.576, 18.536], [4.902, 0.375, 19.119], [1.451, 3.058, 24.522], [1.228, 0.015, 14.982], [1.432, 4.004, 20.851], [4.951, 3.06, 24.526], [8.144, 5.711, 18.083], [3.204, 3.016, 22.566], [5.98, 8.999, 15.989], [6.845, 2.811, 20.428], [8.453, 5.87, 24.578], [4.762, 7.064, 20.476], [4.134, 6.44, 15.587], [7.336, 6.55, 19.775], [3.927, 8.971, 18.575], [10.204, 8.273, 22.565], [6.705, 8.271, 22.561], [6.613, 8.237, 20.453], [10.206, 7.02, 24.15], [4.955, 5.868, 24.567], [6.816, 4.056, 18.754], [10.206, 3.023, 22.564], [6.648, 9.57, 18.916], [3.206, 7.015, 24.141], [3.205, 8.268, 22.557], [10.207, 1.766, 24.146], [6.707, 0.299, 22.754], [6.706, 1.764, 24.15], [4.768, 7.93, 16.921], [8.639, 1.723, 20.167], [8.456, 0.617, 24.572], [1.455, 9.682, 23.043], [3.206, 1.765, 24.15], [10.36, 8.504, 20.321], [5.051, 4.157, 20.968], [8.455, 8.312, 24.518], [3.212, 8.311, 20.408], [4.954, 8.31, 24.515], [8.457, 3.058, 24.52], [4.955, 4.427, 23.047], [6.706, 5.546, 22.756], [8.456, 4.434, 23.05], [0.499, 8.407, 16.32], [4.807, 3.511, 15.925], [8.599, 9.414, 16.804], [1.457, 8.31, 24.516], [4.956, 9.681, 23.044], [2.918, 8.63, 16.096], [8.364, 0.349, 18.535], [1.457, 5.869, 24.574], [2.809, 1.147, 19.706], [6.7, 3.02, 22.569], [5.052, 1.762, 20.568], [4.469, 1.533, 17.492], [8.504, 5.279, 14.553], [8.663, 2.006, 12.263], [1.414, 5.372, 18.668], [6.788, 2.781, 16.945], [10.275, 10.182, 19.166], [8.802, 6.862, 16.257], [6.661, 1.501, 18.703], [8.714, 1.623, 17.015], [0.494, 2.334, 18.781], [5.194, 5.427, 19.272], [6.719, 0.236, 14.106], [0.22, 2.104, 15.942], [5.982, 6.54, 17.604], [1.244, 0.768, 18.977], [4.403, 4.852, 14.837], [1.634, 0.156, 17.406], [3.326, 4.369, 18.956], [1.507, 6.0, 16.719], [2.277, 2.522, 16.07]]}, "structure_after_r2SCAN": {"cell_angstrom": [10.5, 10.5, 30.0], "elements": "O O Si O Si Si Si O O O O Si O O O O O O O Si O Si O Si O Si Si O O Si O Si O O O O O Si O O Si O Si Si O O Si O O O O Si Si O O O Si O Si O O O O O O O O Si O Si Si O Hf O O Hf O Hf O O Hf O Hf O O O O O Hf Hf O O Hf O O O O Hf O O Hf O O O O O O O Hf Hf O O O O Hf O Hf O Hf Hf O O Hf Hf Hf O O Hf O O Hf O Hf O O O O Hf O Hf O O O O O Lu Lu Lu Lu O O O O O Lu O Lu O Al Al O O O O", "tags": "01110001101101101001010101101101101111000100010111111011000110001001110122111111122221211221121121211211112212212122222112221121222221112211212111111111111111111111", "positions_angstrom": [[1.367, 3.552, 9.452], [0.437, 5.55, 10.747], [6.765, 5.047, 10.087], [4.198, 1.07, 14.908], [2.68, 0.043, 7.657], [1.785, 3.06, 7.956], [7.221, 2.867, 6.341], [7.391, 7.201, 13.752], [9.112, 10.282, 11.228], [1.906, 1.447, 7.889], [7.044, 8.79, 11.844], [3.824, 8.644, 12.663], [5.672, 4.278, 9.044], [1.63, 7.007, 19.7], [5.051, 7.645, 13.036], [3.459, 10.0, 9.003], [9.692, 3.079, 10.764], [0.466, 3.497, 7.031], [2.461, 7.602, 8.983], [1.717, 9.51, 16.086], [6.526, 1.433, 5.94], [9.643, 7.938, 16.779], [8.234, 2.994, 7.693], [7.49, 10.082, 10.954], [9.153, 5.465, 6.963], [6.48, 7.328, 12.356], [5.154, 0.823, 13.615], [6.089, 9.77, 7.174], [6.966, 0.982, 11.424], [3.794, 2.129, 16.073], [8.081, 5.749, 9.282], [10.437, 9.333, 11.228], [0.044, 3.947, 14.666], [5.876, 3.805, 6.554], [10.004, 1.448, 13.808], [10.066, 7.847, 11.712], [6.338, 6.321, 11.08], [0.533, 3.91, 10.76], [10.291, 7.312, 8.276], [7.688, 7.738, 7.752], [4.943, 3.433, 7.865], [9.434, 9.405, 14.013], [8.811, 6.591, 8.084], [9.366, 3.856, 6.811], [3.839, 0.305, 6.51], [3.632, 8.411, 11.093], [5.399, 0.698, 6.906], [1.298, 3.637, 12.222], [8.919, 5.509, 12.394], [5.521, 4.847, 13.431], [7.978, 4.267, 16.3], [10.229, 6.288, 11.994], [6.218, 3.562, 12.753], [5.242, 8.067, 8.964], [6.832, 3.852, 11.244], [7.572, 3.266, 13.63], [3.756, 8.474, 9.535], [8.5, 3.417, 5.422], [6.584, 8.789, 8.341], [2.536, 8.129, 13.442], [0.718, 6.046, 13.377], [1.533, 9.385, 7.361], [3.312, 3.668, 7.654], [7.314, 9.8, 9.39], [4.349, 10.176, 12.811], [0.505, 9.265, 9.754], [5.182, 1.82, 8.097], [0.11, 10.458, 13.72], [5.209, 2.292, 12.884], [1.183, 4.425, 13.616], [1.046, 8.33, 8.54], [0.855, 10.108, 12.314], [8.535, 9.505, 22.816], [5.037, 0.44, 24.344], [2.659, 4.777, 14.208], [7.554, 9.114, 14.641], [1.597, 9.37, 20.693], [2.187, 6.809, 14.999], [8.536, 8.973, 20.645], [4.962, 9.419, 20.707], [3.399, 2.853, 20.233], [10.282, 5.373, 22.535], [1.53, 4.254, 22.82], [3.285, 0.117, 22.532], [3.283, 5.364, 22.526], [9.89, 4.601, 18.663], [10.285, 0.122, 22.524], [8.424, 3.985, 20.775], [10.092, 3.078, 20.086], [6.785, 6.84, 23.917], [1.533, 0.439, 24.345], [9.729, 7.442, 18.333], [4.955, 0.226, 18.938], [1.53, 2.881, 24.294], [1.226, 0.032, 14.915], [1.503, 3.811, 20.618], [5.03, 2.882, 24.298], [8.244, 5.536, 17.896], [3.282, 2.838, 22.338], [6.016, 8.986, 15.868], [6.908, 2.645, 20.211], [8.532, 5.693, 24.351], [4.833, 6.898, 20.21], [4.131, 6.358, 15.479], [7.436, 6.384, 19.563], [3.986, 8.84, 18.388], [10.283, 8.096, 22.338], [6.784, 8.094, 22.334], [6.682, 8.053, 20.228], [10.284, 6.843, 23.923], [5.034, 5.691, 24.34], [6.882, 3.884, 18.538], [10.285, 2.846, 22.337], [6.696, 9.386, 18.703], [3.285, 6.838, 23.913], [3.284, 8.09, 22.329], [10.285, 1.589, 23.918], [6.786, 0.121, 22.527], [6.785, 1.587, 23.922], [4.848, 7.834, 16.751], [8.693, 1.546, 19.966], [8.535, 0.439, 24.344], [1.534, 9.504, 22.816], [3.284, 1.587, 23.922], [10.435, 8.352, 20.106], [5.14, 4.009, 20.731], [8.533, 8.134, 24.29], [3.282, 8.143, 20.195], [5.033, 8.132, 24.288], [8.536, 2.881, 24.292], [5.033, 4.249, 22.819], [6.785, 5.369, 22.528], [8.534, 4.256, 22.822], [0.568, 8.307, 16.051], [4.798, 3.454, 15.8], [8.635, 9.202, 16.617], [1.536, 8.133, 24.289], [5.035, 9.503, 22.816], [3.0, 8.563, 15.917], [8.4, 0.142, 18.352], [1.536, 5.692, 24.346], [2.84, 1.037, 19.548], [6.779, 2.842, 22.341], [5.117, 1.598, 20.389], [4.507, 1.491, 17.383], [8.505, 5.197, 14.44], [8.656, 2.037, 12.163], [1.483, 5.214, 18.518], [6.819, 2.588, 16.72], [10.326, 10.034, 18.972], [8.954, 6.636, 16.112], [6.712, 1.318, 18.51], [8.712, 1.41, 16.822], [0.492, 2.144, 18.503], [5.263, 5.256, 18.999], [6.653, 0.318, 14.084], [0.183, 2.147, 15.934], [6.09, 6.426, 17.377], [1.294, 0.608, 18.812], [4.372, 4.79, 14.727], [1.798, -0.058, 17.326], [3.399, 4.232, 18.73], [1.542, 5.934, 16.616], [2.254, 2.516, 16.082]]}, "run_times": ["melt and quench of 2 cells with the learned potential PET-MAD, 64 runs (164 atoms): 2,341 to 5,345 s each on 4 vCPUs (AMD EPYC, Intel Xeon).", "r²SCAN relaxation, 128 runs (164 atoms): 129 to 1,800 s each on 16 vCPUs (AMD EPYC, Intel Xeon).", "HSE06 single point, 4 runs (164 atoms): 453 to 1,175 s each on 16 vCPUs (AMD EPYC, Intel Xeon)."]}